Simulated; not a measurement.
{"material": "amorphous SiO₂/largely crystalline HfO₂ with an oxide layer of C, at 3.6×10¹⁴ cations/cm²", "family": "thinner and thicker dipole layers between amorphous silica and largely crystalline hafnia", "design": {"dopant": "C", "codopant": null, "share": 50, "cations": 4}, "added_cations_1e14_per_cm2": {"C": 3.63}, "method": "Learned potentials made this structure. NEP89 quenched the two films, and PET-MAD relaxed them, and then, with every mass set to 25 u, melted the middle of the stack at 5000 K, held it at 3200 K for 4.5 ps, cooled it to 1400 K in 9 ps and then to 100 K, and relaxed it. r²SCAN at 500 eV (PAW, Γ point, dipole correction) then relaxed it for up to 12 steps, towards 0.12 eV/Å. Atoms tagged 0 stayed where the potentials put them, and those tagged 2 moved as one body. The undoped stacks' and crystalline oxides' values were calculated beforehand in the DFT code, with the same PAW files. A threshold shift is the vacuum step of a blank, which is the same stack with a layer of HfO₂, less this stack's. In trials with C alone, at eight cations a cell, no chain of bonds joined the silica to the hafnia in 12 of 16 cells. The shift of such a cell is that of two separate faces with the oxide between them, and not of a bonded gate stack. About half of the carbon was free CO₂. The blank's layer has as many cations as this one. What HSE06 adds to the blank is taken from a blank with eight. No cell was tested for whether bonds still join the silica to the hafnia.", "check_against_measurements": "At this dose the method failed its check. With La, Al and Y, mean shifts from the blank were 0.165 V off, where predicting no shift gives 0.166, though the three came out in the measured order. From the stack with no layer, which wasn't the check's zero, they were 0.05 V off. The measured values were interpolated or scaled from other doses, and the other elements and quantities are unchecked at this one. No measured shift was compared for C.", "limits": "There is no silicon channel, gate metal or fixed charge, and the layer was put at the interface by hand. The potentials have no explicit long-range electrostatics. PET-MAD's energies favour large dipoles more than r²SCAN's do, so it probably exaggerates differences between layers. The slab's free faces can set its gap. The melt's height is fixed by an assumed volume for each oxide, which the added thickness mostly repeats.", "note": "This is one small glass. Its step scatters from glass to glass by 0.6 to 1.2 V, depending on the layer, so only the mean of many is a prediction. A state's shares are as the DFT code divides it among the atoms, and another division would give other shares.", "zero_of_the_shifts": "The blank only adds HfO₂ to HfO₂, which should shift nothing, yet its vacuum step lies 0.21 ± 0.05 V from that of the stack with no layer, for an unknown cause. So the zero of these shifts is unsure by about that much, and those from the blank were mostly more negative than the measured ones.", "r2SCAN": {"vacuum_step_hafnia_less_silica_eV": -3.45, "slab_gap_eV": 2.786, "highest_filled_state_shares": {"O": 0.95, "Si": 0.05, "Hf": 0.0, "C": 0.0}, "lowest_empty_state_shares": {"O": 0.41, "Si": 0.0, "Hf": 0.59, "C": 0.0}, "threshold_shift_V": 2.787, "largest_force_left_eV_per_angstrom": 1.492, "dopants": {"C": {"effective_coordination_number": 1.99, "oxygen_bond_angstrom": 1.165, "share_of_its_oxygens_on_Si": 0.0, "share_of_its_oxygens_on_Hf": 0.5}}, "Si_O_Si_bridges": 48, "oxygens_on_one_Si": 1, "O_O_bonds": 0}, "structure_from_the_learned_potentials": {"cell_angstrom": [10.5, 10.5, 28.0], "elements": "O Si Si O Si Si O O O O O O O O Si Si O Si O O Si O Si O O O O O O O O O Si Si Si Si O Si O O O O O O O O O Si Si Si O O Si O Si Si Si O O Si O Si O O O O O O O O Si O O O O Hf O Hf Hf O O Hf O O Hf O O O O O O O O O Hf O O O O Hf Hf O Hf Hf Hf O O Hf O Hf O O Hf Hf Hf O Hf O Hf Hf O Hf O O O O O O O O O O O O Hf O O Hf O O Hf Hf O O O O O C C O O O C O O C", "tags": "001111010100100111101010100001111000001110011111100001000101111000001001212112212111211222221112121212211222212222211212111111122121111222211212111111111111", "positions_angstrom": [[3.792, 8.636, 7.526], [7.759, 6.128, 5.793], [9.631, 1.323, 9.369], [5.509, 9.427, 12.155], [10.46, 8.81, 8.815], [2.068, 9.515, 10.935], [2.529, 9.743, 5.597], [4.13, 5.238, 9.73], [0.84, 8.974, 7.4], [9.627, 7.404, 8.824], [9.82, 1.981, 7.928], [0.315, 0.647, 5.908], [1.014, 8.687, 10.051], [5.934, 2.507, 5.502], [5.158, 8.145, 8.267], [5.893, 0.491, 11.735], [8.008, 3.44, 12.109], [3.184, 1.16, 8.949], [4.572, 1.446, 12.012], [5.305, 6.587, 7.885], [0.73, 1.412, 11.916], [7.894, 6.068, 7.404], [5.007, 5.209, 11.112], [7.062, 10.428, 5.457], [6.303, 3.038, 9.633], [6.581, 5.103, 5.345], [7.075, 1.338, 7.655], [5.059, 8.904, 5.22], [7.426, 7.683, 5.384], [5.075, 8.343, 9.843], [3.085, 8.506, 11.683], [6.209, 0.486, 10.145], [7.649, 3.734, 10.433], [0.003, 4.905, 5.932], [1.467, 10.311, 6.682], [2.9, 5.617, 5.726], [6.392, 8.9, 7.525], [5.436, 4.038, 5.81], [4.15, 4.034, 11.944], [4.866, 6.68, 11.865], [0.449, 1.549, 10.329], [0.161, 3.307, 5.779], [8.515, 2.015, 5.606], [6.572, 5.001, 10.946], [1.292, 10.379, 12.095], [9.564, 10.168, 9.109], [3.123, 2.465, 9.949], [8.281, 2.15, 13.035], [6.106, 1.594, 8.933], [7.073, 1.446, 6.036], [10.377, 5.223, 7.531], [4.625, 1.343, 8.234], [3.629, 8.592, 5.89], [8.685, 4.803, 9.558], [6.535, 8.962, 5.886], [9.963, 1.967, 6.308], [4.356, 5.309, 8.15], [2.022, 2.383, 12.313], [9.2, 5.596, 5.211], [3.487, 2.587, 11.538], [3.019, 10.418, 9.985], [4.665, 8.222, 11.401], [8.479, 2.16, 10.083], [1.372, 5.433, 5.258], [4.016, 4.548, 5.139], [2.956, 5.472, 7.351], [5.168, 4.098, 7.425], [2.117, 0.875, 7.755], [9.884, 1.668, 12.819], [3.246, 7.139, 5.318], [9.157, 5.873, 8.384], [7.17, 0.978, 12.646], [4.321, 7.482, 22.861], [4.365, 6.407, 18.983], [0.824, 10.296, 22.816], [6.12, 10.453, 18.777], [0.816, 1.211, 18.971], [0.823, 3.677, 21.326], [4.324, 8.928, 21.339], [9.781, 1.443, 17.003], [6.075, 5.092, 20.845], [2.553, 5.396, 18.74], [6.128, 3.538, 17.135], [4.318, 9.165, 19.194], [4.322, 3.676, 21.328], [7.861, 9.236, 19.223], [7.852, 3.968, 19.147], [6.075, 10.342, 20.855], [0.822, 5.042, 22.801], [7.821, 10.296, 22.816], [7.825, 5.043, 22.801], [2.573, 5.09, 20.845], [7.814, 6.474, 19.098], [0.934, 4.958, 13.924], [2.579, 0.087, 18.681], [7.82, 2.238, 22.857], [2.552, 4.032, 17.241], [7.82, 7.483, 22.86], [10.256, 7.94, 13.228], [6.072, 6.338, 22.431], [7.83, 7.842, 17.666], [4.321, 2.236, 22.859], [0.823, 8.93, 21.342], [8.111, 2.638, 16.697], [4.189, 2.808, 17.44], [2.574, 2.562, 21.044], [9.573, 7.815, 21.05], [7.823, 8.929, 21.34], [9.572, 10.342, 20.86], [6.171, 5.156, 18.686], [6.072, 7.815, 21.048], [2.572, 10.343, 20.857], [9.572, 6.337, 22.431], [9.571, 1.095, 22.44], [2.572, 6.338, 22.431], [0.802, 9.208, 19.152], [9.527, 5.271, 18.714], [0.823, 2.238, 22.856], [9.554, 0.112, 18.612], [6.072, 1.091, 22.438], [2.59, 9.205, 17.28], [0.81, 7.923, 17.558], [0.796, 6.469, 18.975], [9.587, 3.958, 17.098], [0.782, 3.935, 19.152], [9.515, 6.716, 17.188], [6.142, 6.619, 17.186], [9.572, 2.563, 21.046], [4.327, 10.294, 22.813], [4.525, 1.178, 18.585], [4.324, 5.042, 22.802], [4.341, 3.901, 19.124], [0.942, 2.99, 15.141], [5.063, 0.29, 14.967], [4.334, 7.849, 17.59], [9.573, 5.09, 20.844], [6.071, 2.563, 21.045], [7.821, 3.677, 21.327], [2.573, 7.816, 21.049], [2.545, 1.531, 17.152], [0.852, 2.665, 17.536], [2.572, 1.093, 22.439], [9.529, 9.172, 17.244], [0.823, 7.482, 22.86], [2.584, 6.768, 17.197], [4.521, 5.522, 14.525], [0.931, 8.116, 15.214], [4.764, 9.681, 15.031], [4.387, 4.411, 14.762], [8.108, 2.434, 14.698], [7.606, 1.149, 18.137], [4.447, 8.563, 15.146], [0.343, 8.031, 14.208], [6.106, 9.137, 17.28], [4.223, 3.29, 15.068], [0.936, 3.973, 14.515]]}, "structure_after_r2SCAN": {"cell_angstrom": [10.5, 10.5, 28.0], "elements": "O Si Si O Si Si O O O O O O O O Si Si O Si O O Si O Si O O O O O O O O O Si Si Si Si O Si O O O O O O O O O Si Si Si O O Si O Si Si Si O O Si O Si O O O O O O O O Si O O O O Hf O Hf Hf O O Hf O O Hf O O O O O O O O O Hf O O O O Hf Hf O Hf Hf Hf O O Hf O Hf O O Hf Hf Hf O Hf O Hf Hf O Hf O O O O O O O O O O O O Hf O O Hf O O Hf Hf O O O O O C C O O O C O O C", "tags": "001111010100100111101010100001111000001110011111100001000101111000001001212112212111211222221112121212211222212222211212111111122121111222211212111111111111", "positions_angstrom": [[3.792, 8.636, 7.526], [7.759, 6.128, 5.793], [9.646, 1.29, 9.346], [5.532, 9.407, 12.126], [10.464, 8.793, 8.802], [2.102, 9.49, 10.894], [2.529, 9.743, 5.597], [4.123, 5.24, 9.729], [0.84, 8.974, 7.4], [9.63, 7.394, 8.837], [9.82, 1.981, 7.928], [0.315, 0.647, 5.908], [1.039, 8.669, 10.024], [5.934, 2.507, 5.502], [5.158, 8.145, 8.267], [5.932, 0.456, 11.657], [8.014, 3.445, 12.067], [3.186, 1.157, 8.928], [4.632, 1.433, 11.924], [5.305, 6.587, 7.885], [0.803, 1.368, 11.817], [7.894, 6.068, 7.404], [5.028, 5.209, 11.081], [7.062, 10.428, 5.457], [6.326, 2.998, 9.643], [6.581, 5.103, 5.345], [7.075, 1.338, 7.655], [5.059, 8.904, 5.22], [7.426, 7.683, 5.384], [5.087, 8.335, 9.839], [3.103, 8.478, 11.665], [6.245, 0.427, 10.079], [7.668, 3.728, 10.399], [0.003, 4.905, 5.932], [1.467, 10.311, 6.682], [2.9, 5.617, 5.726], [6.392, 8.9, 7.525], [5.436, 4.038, 5.81], [4.201, 4.008, 11.911], [4.885, 6.664, 11.858], [0.518, 1.48, 10.238], [0.161, 3.307, 5.779], [8.515, 2.015, 5.606], [6.588, 5.004, 10.902], [1.334, 10.34, 12.065], [9.558, 10.141, 9.103], [3.143, 2.485, 9.89], [8.363, 2.091, 12.865], [6.104, 1.574, 8.912], [7.073, 1.446, 6.036], [10.377, 5.223, 7.531], [4.625, 1.343, 8.234], [3.629, 8.592, 5.89], [8.699, 4.79, 9.549], [6.535, 8.962, 5.886], [9.963, 1.967, 6.308], [4.356, 5.309, 8.15], [2.082, 2.343, 12.21], [9.2, 5.596, 5.211], [3.543, 2.574, 11.461], [3.055, 10.419, 9.979], [4.68, 8.196, 11.38], [8.529, 2.134, 10.11], [1.372, 5.433, 5.258], [4.016, 4.548, 5.139], [2.956, 5.472, 7.351], [5.168, 4.098, 7.425], [2.117, 0.875, 7.755], [9.952, 1.641, 12.681], [3.246, 7.139, 5.318], [9.157, 5.873, 8.384], [7.226, 0.927, 12.547], [4.883, 7.287, 22.222], [4.924, 6.22, 18.35], [1.386, 10.102, 22.177], [6.654, 10.244, 18.145], [1.371, 1.015, 18.382], [1.385, 3.482, 20.687], [4.886, 8.733, 20.7], [10.266, 1.33, 16.504], [6.637, 4.897, 20.206], [3.111, 5.209, 18.1], [6.607, 3.47, 16.633], [4.878, 8.961, 18.558], [4.884, 3.481, 20.689], [8.408, 9.01, 18.581], [8.431, 3.757, 18.467], [6.637, 10.146, 20.216], [1.384, 4.847, 22.162], [8.383, 10.101, 22.177], [8.387, 4.848, 22.162], [3.135, 4.895, 20.206], [8.376, 6.284, 18.417], [1.166, 4.9, 13.605], [3.13, -0.095, 18.045], [8.382, 2.043, 22.218], [3.114, 3.869, 16.597], [8.382, 7.288, 22.221], [10.316, 7.645, 12.893], [6.634, 6.143, 21.792], [8.391, 7.681, 16.985], [4.883, 2.041, 22.22], [1.385, 8.735, 20.702], [8.595, 2.584, 16.424], [4.707, 2.63, 16.826], [3.136, 2.367, 20.405], [10.135, 7.62, 20.411], [8.385, 8.734, 20.701], [10.134, 10.147, 20.221], [6.692, 5.019, 18.055], [6.634, 7.62, 20.409], [3.134, 10.148, 20.218], [10.134, 6.142, 21.792], [10.133, 0.9, 21.801], [3.134, 6.143, 21.792], [1.37, 9.015, 18.517], [10.117, 5.15, 18.075], [1.385, 2.043, 22.217], [10.106, -0.071, 18.004], [6.634, 0.896, 21.799], [3.138, 9.045, 16.63], [1.381, 7.76, 16.897], [1.365, 6.308, 18.33], [10.198, 3.852, 16.518], [1.372, 3.768, 18.549], [10.09, 6.577, 16.54], [6.68, 6.476, 16.567], [10.134, 2.368, 20.407], [4.889, 10.099, 22.174], [5.083, 0.982, 17.941], [4.886, 4.847, 22.163], [4.835, 3.712, 18.53], [1.426, 2.854, 14.673], [4.867, 0.061, 14.611], [4.899, 7.66, 16.94], [10.136, 4.895, 20.205], [6.633, 2.368, 20.406], [8.383, 3.482, 20.688], [3.135, 7.621, 20.41], [3.068, 1.363, 16.575], [1.389, 2.486, 16.945], [3.135, 0.898, 21.8], [10.094, 9.032, 16.605], [1.385, 7.288, 22.221], [3.152, 6.594, 16.568], [5.844, 5.062, 14.029], [1.416, 7.92, 14.56], [4.879, 9.417, 14.553], [5.419, 4.005, 14.23], [8.268, 2.35, 14.51], [8.15, 0.984, 17.706], [4.889, 8.242, 14.596], [0.607, 7.784, 13.714], [6.664, 8.989, 16.611], [4.958, 2.939, 14.532], [1.298, 3.878, 14.114]]}, "run_times": ["melt and quench of 2 cells with the learned potential PET-MAD, 64 runs (156 atoms): 2,138 to 4,787 s each on 4 vCPUs (AMD EPYC, Intel Xeon).", "r²SCAN relaxation, 121 runs (156 atoms): 128 to 679 s each on 16 vCPUs (AMD EPYC, Intel Xeon).", "HSE06 single point, 3 runs (156 atoms): 426 to 552 s each on 16 vCPUs (AMD EPYC)."]}